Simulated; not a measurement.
{"formula": "K2URuO6", "space_group": "Fm-3m", "property": "orbital make-up of the electronic states", "method": {"name": "r²SCAN, with Löwdin's projections of the states", "program": "our DFT code", "known_error": "In our tests on 61 crystals, our DFT code and VASP agreed within 0.05 eV on a centre and 1 point on a share nine times in ten, but another choice of orbitals often changes a share by 10 to 60% of itself, and typically moves a centre by 0.1 eV, or by 0.3 for an early metal's d and 0.7 for a metal's p."}, "notes": ["Our DFT code projects the states on free atoms' orbitals, made orthogonal by Löwdin's method, and our own script averages over energy, so counts and shares are approximate.", "A shell's centre is the mean energy of the middle 80% of its filled states, over all its element's atoms, and its marks are the means around their 10% and 90% points. Its count includes its share of the bonds, so a formally empty shell has one too.", "What a shell has below the lowest energy that is counted, as in the 2s bands of N, O and F, is left out, so its count can be short.", "Energies are from the Fermi level, and states are counted down to −12 eV, or −17 for K 3p. A shell may have gaps between its marks, so its centre is a mean and needn't be a level. Weight in a distant band can pull a mark far out, and the centre too.", "In reality the 5f states of U are much changed by spin–orbit coupling and by correlation, which are left out, so their figures are only a rough guide.", "Densities of states are of both spins, and are converged to about 5%, except beside narrow peaks and in dips. Those at the Fermi level are averaged over about 0.1 eV, so beside a steep edge they take in its tail.", "The empty d shell of K isn't projected on, though those of Ca, Sr and Ba are. So the other atoms' figures take in part of that weight, and can read up to about a fifth higher than they would beside one of those three.", "The rest of the states lies in shells that aren't named, such as most elements' outer s, or in no orbital, as between the atoms. Most metals' empty p shells aren't projected on, so their neighbours' counts and shares take in part of that weight.", "The d shell of U is wide enough to take in part of the neighbours' states, so its weight in the filled states and at the Fermi level can be too high.", "The remaining notes are on the crystal's structure and ground state.", "Without a U, r²SCAN can turn an insulating oxide or halide with moments into a metal.", "The magnetic orders were compared without spin–orbit coupling, which is strong on Ru, and can change which is lowest.", "r²SCAN can give a metal moments that are too large, or that the real one lacks, and can choose the wrong order."], "caution": "The crystal's structure or ground state is in some doubt; see the notes after the results.", "values": {"filled_shells": {"K 3p": {"electrons_per_atom": 5.9, "centre_eV": -13.14, "lower_mark_eV": -13.2, "upper_mark_eV": -13.1}, "U 6d": {"electrons_per_atom": 1.7, "centre_eV": -4.81, "lower_mark_eV": -6.7, "upper_mark_eV": -2.8}, "U 5f": {"electrons_per_atom": 2.5, "centre_eV": -3.59, "lower_mark_eV": -5.3, "upper_mark_eV": -1.2}, "Ru 4d": {"electrons_per_atom": 5.8, "centre_eV": -4.06, "lower_mark_eV": -6.7, "upper_mark_eV": -0.7}, "O 2p": {"electrons_per_atom": 4.7, "centre_eV": -3.99, "lower_mark_eV": -6.2, "upper_mark_eV": -2.1}}, "states_at_the_fermi_level_per_eV_per_atom": 0.24, "mean_states_per_eV_per_atom_in_ranges_from_the_fermi_level": {"−1.5 to 0 eV": 0.26, "−0.3 to 0 eV": 0.13, "0 to 0.3 eV": 0.46, "0 to 1.5 eV": 0.74}, "shares_at_the_fermi_level_percent": {"Ru 4d": 51, "U 5f": 28, "O 2p": 18, "U 6d": 1, "the rest": 2}, "states_at_the_fermi_level_per_eV_per_atom_of_its_element": {"U 6d": 0.023, "U 5f": 0.67, "Ru 4d": 1.23, "O 2p": 0.072}}, "structure": {"cell": {"a": 8.151}, "sites": [["K", "8c", 0.25, 0.25, 0.25], ["U", "4a", 0, 0, 0], ["Ru", "4b", 0.5, 0.5, 0.5], ["O", "24e", 0.2562, 0, 0]], "relaxed_in": "r²SCAN", "starting_structure": "a calculated one from the Alexandria database"}, "ground_state": {"method": "r²SCAN", "program": "our DFT code", "energy_above_hull_meV_per_atom": 21, "magnetic_order": "antiferromagnetic"}, "notes_on_the_results": {"notes": ["Within 1.5 eV of the Fermi level the density of states, per eV and atom and averaged over about 0.1 eV, is highest (1.99) at +1.30 eV. Unaveraged, it is under 0.002, as in a gap or a very light band, from about +0.57 to +1.02 eV.", "The remaining notes are on the crystal's structure and ground state.", "The Ru ions lie on a symmetry axis and, by a rough count from the net moment, may have their d level partly filled. Uniform strains that split it led to no clearly lower state, but no run started from a Jahn–Teller distortion that alternates from ion to ion. So r²SCAN could have missed a gap that needs such a distortion, or an order of the orbitals or charges.", "In its magnetic order, a distortion shifts atoms by up to 0.05 Å, which is averaged out in the structure that is given."]}, "run_times": {"this_property": ["Our DFT code, r²SCAN single point with density of states (20 atoms, 180 k-points, 1,152-point k-mesh for the density of states, spin-polarised): 98 s on 16 vCPUs (Intel Xeon)."]}}